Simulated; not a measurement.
{"formula": "GaP", "space_group": "F-43m", "property": "Seebeck coefficient against doping and temperature", "of": {"carriers": "holes"}, "method": {"name": "Boltzmann equation at a constant relaxation time, on r²SCAN's bands with spin–orbit coupling", "program": "The DFT code and BoltzTraP2 26.3.1", "known_error": "In our only tests with gaps over 1 eV in r²SCAN, on three oxides and TiCoSb, whose gaps reach 2.2 eV, it fell short of all 14 measured coefficients, typically by a third."}, "notes": ["BoltzTraP2 interpolated the bands from 376 k-points that symmetry leaves distinct, and misses further points near the edges by about 1 meV.", "Each mass is that of one parabolic band with as many holes and the same conductivity or Seebeck coefficient.", "While one sign of carrier conducts, the coefficient depends on how the relaxation time changes with energy, and not on its length. The second set of values has scattering in proportion to the density of states, which in doped crystals missed measurements by more, nearly always falling short, and sometimes had the wrong sign.", "The highest power factor is sought among the dopings of 10¹⁷ to 10²¹ per cm³ that give the coefficient the carriers' own sign, and leave the Fermi level within 0.5 eV of the gap.", "Doping only moves the Fermi level in the static crystal's bands, which is crude at 10²¹ per cm³. Phonon drag and polarons are left out, and whether the crystal can be so doped or so heated isn't calculated.", "The remaining notes are on the crystal's structure and ground state.", "The gap in r²SCAN is typically 20 to 30% too narrow, by our tests."], "caution": "Some of these results are doubtful; see the notes after them.", "structure": {"cell": {"a": 5.451}, "sites": [["Ga", "4a", 0, 0, 0], ["P", "4c", 0.25, 0.25, 0.25]], "relaxed_in": "r²SCAN", "starting_structure": "a measured one from the Crystallography Open Database"}, "values": {"net_doping_per_cm3": [1e+18, 1e+19, 1e+20, 1e+21], "seebeck_coefficient_microvolt_per_K": {"300 K": [512, 319, 152, 42], "600 K": [621, 424, 234, 81], "900 K": [678, 480, 285, 115]}, "seebeck_coefficient_with_scattering_by_density_of_states_microvolt_per_K": {"300 K": [425, 237, 99, 26], "600 K": [548, 352, 175, 52], "900 K": [613, 416, 227, 76]}, "conductivity_over_relaxation_time_1e18_per_ohm_m_s": {"300 K": [0.058, 0.58, 5.8, 59], "600 K": [0.059, 0.59, 5.9, 58], "900 K": [0.059, 0.59, 5.9, 57]}, "undoped_seebeck_coefficient_microvolt_per_K": {"900 K": -134}, "undoped_seebeck_coefficient_with_scattering_by_density_of_states_microvolt_per_K": {"900 K": -31}, "undoped_conductivity_over_relaxation_time_1e18_per_ohm_m_s": {"900 K": 0.0002}, "undoped_carriers_of_each_sign_per_cm3": {"900 K": 1600000000000000.0}, "fermi_level_below_the_valence_band_top_eV": {"300 K": [-0.08, -0.02, 0.07, 0.28], "600 K": [-0.23, -0.1, 0.03, 0.27], "900 K": [-0.4, -0.22, -0.03, 0.25]}, "conductivity_mass_in_electron_masses": {"300 K": [0.48, 0.48, 0.48, 0.48], "600 K": [0.48, 0.48, 0.48, 0.48], "900 K": [0.48, 0.48, 0.48, 0.49]}, "seebeck_mass_in_electron_masses": {"300 K": [1.2, 1.2, 1.3, 1.4], "600 K": [1.3, 1.3, 1.4, 1.4], "900 K": [1.4, 1.4, 1.4, 1.4]}, "highest_power_factor_over_relaxation_time_1e10_W_per_m_K2_s": {"300 K": 15, "600 K": 43, "900 K": 77}, "doping_at_that_power_factor_per_cm3": {"300 K": 2e+20, "600 K": 4e+20, "900 K": 7e+20}, "seebeck_coefficient_at_that_power_factor_microvolt_per_K": {"300 K": 109, "600 K": 127, "900 K": 134}, "gap_of_these_bands_eV": 1.81}, "ground_state": {"method": "r²SCAN", "program": "dft", "energy_above_hull_meV_per_atom": 0, "magnetic_order": "none"}, "notes_on_the_results": {"notes": ["The bands have a gap of 1.81 eV, against a gap of 1.84 eV without spin–orbit coupling.", "Within 0.3 eV of their top, the valence bands have maxima at Γ (one valley, shared by 2 bands) and at Γ (one valley, 0.08 eV lower).", "The undoped values hang on the gap, and the coefficient above all on the assumption that electrons and holes have the same relaxation time. At 900 K they hold only for a perfect crystal, since a real one's defects can outnumber so few carriers. At 900 K the coefficient can be tens of μV/K off, since the sums count no state over 18 kT from the Fermi level. At 300 and 600 K the gap is too wide for the sums to give them."]}, "run_times": {"this_property": ["r²SCAN+SOC single point with band energies, 4 runs (2 atoms, 6×6×6 k-mesh): from 4 s (bands at 29 k-points) to 13 s (bands at 195 k-points) on 4 vCPUs, summing to 32 s.", "BoltzTraP2, band interpolation and Boltzmann transport (2 atoms, 10 bands, 376 irreducible k-points): 37 s on 4 vCPUs (AMD EPYC).", "BoltzTraP2, band interpolation and search for valleys (2 atoms, 10 bands, 376 irreducible k-points): 51 s on 4 vCPUs (AMD EPYC).", "Together these used 8.0 vCPU-minutes."]}}